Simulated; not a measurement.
{"formula": "AgZnGaSe3", "space_group": "Cm", "property": "infrared spectrum", "method": {"name": "r²SCAN+rVV10, from the harmonic vibrations at Γ and the Born charges, with the response to a field in r²SCAN", "program": "dft", "known_error": "In our tests of r²SCAN on 200 measured infrared and Raman lines of 41 crystals, half of the frequencies were within 1.6% and nine in ten within 7%, soft ones worst, but no intensity was compared with a measurement."}, "notes": ["By symmetry, the optical modes are 10A′ + 5A″, seen in both Raman and infrared spectra.", "Only a few kinds of bond are examined in naming a mode's motion, so it may also stretch others.", "The lines are at their harmonic, transverse frequencies. Stability away from Γ wasn't calculated. Intensities are areas, averaged over directions and for a mole of the formula as it's written. A relative one has the largest as 100. Brackets give the direction of the field that is absorbed. Only the main shares of the kinetic energy are given.", "The remaining notes are on the crystal's structure and ground state.", "r²SCAN+rVV10 puts Cu's and Ag's filled d levels too high, so such a compound's gap is typically 0.6 to 1.1 eV too narrow, and can close."], "caution": "Some of these results are doubtful; see the notes after them.", "structure": {"cell": {"a": 13.524, "b": 3.984, "c": 5.9, "beta": 116.03}, "sites": [["Ag", "2a", 0, 0, 0], ["Zn", "2a", 0.3318, 0, 0.345], ["Ga", "2a", 0.6635, 0, 0.6589], ["Se", "2a", 0.1752, 0, 0.9169], ["Se", "2a", 0.4972, 0, 0.2873], ["Se", "2a", 0.8212, 0, 0.5713]], "relaxed_in": "r²SCAN+rVV10", "starting_structure": "a calculated one, made by putting other elements into a structure from the Materials Project or the Crystallography Open Database and relaxing it with the learned potential PET-OMat"}, "values": {"infrared_active_lines": 15, "strongest_line_cm-1": 204, "its_intensity_km_per_mol": 215, "total_intensity_km_per_mol": 997, "highest_polar_longitudinal_frequency_cm-1": 289, "lines": [{"frequency_cm-1": 32, "symmetry": "A″ (∥ b)", "relative_intensity": 0, "raman_active": true, "kinetic_energy": "Ag 47%, Se 33%"}, {"frequency_cm-1": 67, "symmetry": "A′ (⊥ b)", "relative_intensity": 0, "raman_active": true, "kinetic_energy": "Ag 52%, Se 24%"}, {"frequency_cm-1": 69, "symmetry": "A″ (∥ b)", "relative_intensity": 0, "raman_active": true, "kinetic_energy": "Se 40%, Ga 32%, Zn 26%"}, {"frequency_cm-1": 78, "symmetry": "A′ (⊥ b)", "relative_intensity": 0, "raman_active": true, "kinetic_energy": "Ag 40%, Se 25%, Zn 21%"}, {"frequency_cm-1": 139, "symmetry": "A′ (⊥ b)", "relative_intensity": 16, "raman_active": true, "kinetic_energy": "Se 37%, Zn 28%, Ag 25%"}, {"frequency_cm-1": 144, "symmetry": "A″ (∥ b)", "relative_intensity": 22, "raman_active": true, "kinetic_energy": "Se 69%, Ag 29%"}, {"frequency_cm-1": 146, "symmetry": "A′ (⊥ b)", "relative_intensity": 10, "raman_active": true, "kinetic_energy": "Se 45%, Ag 23%, Zn 21%"}, {"frequency_cm-1": 158, "symmetry": "A′ (⊥ b)", "relative_intensity": 10, "raman_active": true, "kinetic_energy": "Se 86%"}, {"frequency_cm-1": 193, "symmetry": "A′ (⊥ b)", "relative_intensity": 33, "raman_active": true, "kinetic_energy": "Se 57%, Zn 29%", "motion": "stretches Zn–Se"}, {"frequency_cm-1": 203, "symmetry": "A′ (⊥ b)", "relative_intensity": 20, "raman_active": true, "kinetic_energy": "Se 88%", "motion": "stretches Zn–Se"}, {"frequency_cm-1": 204, "symmetry": "A″ (∥ b)", "relative_intensity": 100, "raman_active": true, "kinetic_energy": "Se 53%, Ga 46%", "motion": "stretches Ga–Se"}, {"frequency_cm-1": 214, "symmetry": "A″ (∥ b)", "relative_intensity": 42, "raman_active": true, "kinetic_energy": "Se 54%, Zn 46%", "motion": "stretches Zn–Se"}, {"frequency_cm-1": 224, "symmetry": "A′ (⊥ b)", "relative_intensity": 76, "raman_active": true, "kinetic_energy": "Zn 48%, Se 44%", "motion": "stretches Zn–Se"}, {"frequency_cm-1": 248, "symmetry": "A′ (⊥ b)", "relative_intensity": 53, "raman_active": true, "kinetic_energy": "Se 50%, Ga 49%", "motion": "stretches Ga–Se"}, {"frequency_cm-1": 271, "symmetry": "A′ (⊥ b)", "relative_intensity": 81, "raman_active": true, "kinetic_energy": "Ga 53%, Se 46%", "motion": "stretches Ga–Se"}]}, "ground_state": {"method": "r²SCAN+rVV10", "program": "dft", "energy_above_hull_meV_per_atom": 21, "magnetic_order": "none"}, "notes_on_the_results": {"notes": ["The second strongest line, at 271 cm⁻¹, is 81% as strong as the strongest, so a small error could make them change places.", "The Born charges, as means over directions and each element's atoms, are 1.11 for Ag, 2.13 for Zn, 2.66 for Ga and −1.97 for Se. A line's dipole needn't follow from the mean Born charges, since their principal values run from −2.69 to −1.32 for Se."]}, "run_times": {"this_property": ["r²SCAN+rVV10 finite-difference Γ-point phonons with their ground state (6 atoms, 315 k-points): 1.9 min on 16 vCPUs (AMD EPYC).", "r²SCAN DFPT permittivity and Born charges with their ground state (6 atoms, 315 k-points, further k-points of its own for the field's response): 45 s on 16 vCPUs (AMD EPYC).", "Together these used 42 vCPU-minutes."]}}